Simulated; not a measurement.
{"material": "amorphous Al₆₅Ge₂₂P₈Si₅ oxide", "family": "silicate glasses and oxynitrides", "design": {"base": "Al", "second": "Si", "second_percent": 5, "third": "P", "third_percent": 8, "fourth": "Ge", "fourth_percent": 22, "nitrogen": 0}, "nominal_atomic_percent": {"Al": 23.94, "Ge": 8.1, "O": 63.17, "P": 2.95, "Si": 1.84}, "method": "One cell of this glass, which learned potentials quenched from the melt and DFT then relaxed. One cell's values scatter about the glass's. Springs kept the hot anions from pairing. So fast a quench leaves more disorder than a real glass has, and the composition may really crystallise or unmix. VASP then calculated the cells in r²SCAN+rVV10 at one k-point, without spin. A cell counts as relaxed if no force is over 0.15 eV/Å. A learned potential proposes how the ions follow a strain or a field, and directions in which it slides are pinned. That can leave one cell's modulus a fifth too high. The moduli are Voigt's averages, an upper bound. Neighbours are counted within 1.32 times the cation's usual distance to its three nearest anions, and their means are over the cations. The mean bond length averages each kind of bond's median. The formation energy is from the elements' crystals and molecules, whose runs had their own cutoff and k-meshes, with no correction. The electrons' responses are plain r²SCAN's. The spectrum is of independent electrons on a finer mesh, with the empty bands raised by HSE06's shift. Tauc's line is fitted where α is 30,000 to 100,000 per cm, and no gap is given where it ends well below the cells' lowest transitions. The index is at 633 nm, from ε∞ in a finite field, with that spectrum's dispersion.", "check_against_measurements": {"summary": "Against measurements on dense films and bulk glasses of oxides and oxynitrides, this method's mean error, and its root-mean-square error in a change, were: density 1% low and 5% (45 cases); Young's modulus 18% low and 21% (29 cases); index 1% high and 3% (34 cases); dielectric constant κ 3% low and 37% (76 cases); Tauc gap 13% low and 23% (31 cases, and 1 with no value). Over amorphous materials of all sorts, they were 1% high and 2% for 50 bond lengths, and 1% high and 13% for 53 coordination numbers. No formation energy or thermal conductivity was compared.", "properties": {"density": {"bar": "met", "least_change_taken_as_resolved": "12%"}, "Young's modulus": {"bar": "missed, with an error in a change of 21% (23% among films), against a bar of 11% and 64% for predicting no change", "least_change_taken_as_resolved": "26%"}, "refractive index": {"bar": "missed, with an error in a change of 4.1% among films, against a bar of 3.5% and 19% for predicting no change", "least_change_taken_as_resolved": "7%"}, "dielectric constant κ": {"bar": "missed, with an error in a change of 37% (45% among films), against a bar of 15% and 90% for predicting no change", "least_change_taken_as_resolved": "45%"}, "Tauc gap": {"bar": "missed, with an error in a change of 23%, against a bar of 9% and 39% for predicting no change", "least_change_taken_as_resolved": "26%"}, "mean bond length": {"bar": "missed, with an error in a change of 2.7% among films, against a bar of 2% and 22% for predicting no change", "least_change_taken_as_resolved": "4%"}, "mean coordination number": {"bar": "missed, with an error in a change of 13% (15% among films), against a bar of 10% and 69% for predicting no change", "least_change_taken_as_resolved": "17%"}}}, "atoms_in_the_cell": {"Al": 23, "Ge": 8, "O": 62, "P": 3, "Si": 2}, "density_g_per_cm3": 3.292, "youngs_modulus_gpa": 113.855, "mean_coordination": 4.389, "mean_bond_length_angstrom": 1.772, "formation_energy_ev_per_atom": -2.762, "bulk_modulus_gpa": 71.82, "shear_modulus_gpa": 46.066, "failures": [], "structure_from_the_learned_potential": {"cubic_cell_side_angstrom": 10.581, "positions_angstrom": {"Al": [[4.047, 3.792, 8.499], [2.373, 8.355, 8.187], [1.693, 7.255, 5.127], [4.246, 0.408, 8.397], [0.187, 2.33, 9.595], [0.033, 4.993, 8.016], [6.203, 3.332, 4.533], [4.035, 4.691, 1.075], [10.541, 2.139, 1.708], [1.999, 9.138, 2.449], [9.999, 5.141, 4.975], [7.979, 6.455, 8.805], [10.077, 8.227, 8.074], [9.721, 5.001, 0.313], [3.635, 2.24, 5.77], [4.062, 7.855, 0.358], [9.322, 9.224, 2.213], [8.672, 3.577, 3.101], [6.454, 5.859, 0.545], [6.338, 8.341, 5.56], [0.865, 7.826, 0.386], [2.888, 5.449, 6.807], [8.983, 2.859, 6.219]], "Ge": [[3.151, 2.268, 0.057], [8.19, 0.699, 0.047], [8.854, 0.778, 4.237], [7.216, 9.747, 8.191], [1.043, 2.304, 4.432], [1.194, 0.322, 7.146], [5.97, 2.562, 1.445], [5.733, 0.427, 5.31]], "O": [[3.861, 7.882, 9.112], [1.93, 8.447, 3.97], [0.903, 8.305, 9.227], [5.808, 3.508, 8.715], [7.931, 2.724, 7.606], [2.706, 5.678, 5.001], [0.207, 6.298, 0.529], [10.188, 3.983, 9.44], [0.378, 9.147, 1.559], [5.593, 7.604, 6.946], [4.643, 0.909, 6.72], [4.978, 1.894, 4.572], [10.024, 4.228, 6.539], [6.875, 3.153, 2.835], [8.315, 0.3, 8.92], [7.32, 1.181, 4.964], [5.375, 9.466, 4.622], [0.067, 3.757, 4.039], [2.674, 3.134, 4.412], [9.979, 1.545, 5.443], [9.244, 9.77, 3.862], [8.209, 9.922, 1.078], [6.029, 3.647, 6.288], [7.428, 5.176, 7.683], [4.107, 2.72, 1.508], [7.03, 1.974, 0.167], [2.921, 4.971, 2.406], [0.206, 9.467, 6.988], [1.684, 5.205, 7.986], [8.76, 5.461, 3.591], [8.274, 8.313, 8.467], [8.842, 7.598, 2.477], [5.797, 4.235, 0.768], [2.478, 7.411, 6.745], [3.314, 4.062, 10.131], [1.957, 1.25, 5.772], [9.708, 6.488, 8.204], [3.403, 3.62, 6.837], [7.112, 9.733, 6.45], [7.312, 7.287, 4.53], [6.792, 6.285, 2.267], [1.006, 1.416, 2.951], [0.513, 1.567, 8.107], [3.819, 0.472, 0.147], [0.101, 6.641, 5.337], [1.41, 2.266, 0.342], [9.675, 3.768, 1.574], [5.618, 0.749, 1.994], [3.589, 1.991, 8.901], [9.047, 1.78, 2.809], [5.046, 9.112, 1.055], [9.792, 1.432, 0.201], [3.311, 10.338, 2.447], [2.656, 10.127, 7.963], [2.494, 8.114, 1.006], [4.915, 4.492, 4.098], [6.253, 6.828, 9.395], [4.307, 5.59, 7.956], [8.123, 3.536, 4.848], [5.64, 10.021, 8.852], [4.674, 6.32, 0.712], [8.138, 5.703, 10.447]], "P": [[4.474, 10.467, 1.472], [7.881, 6.712, 3.221], [6.791, 3.779, 7.591]], "Si": [[5.053, 6.97, 8.298], [3.343, 4.611, 3.896]]}}, "structure_relaxed_by_dft": {"cubic_cell_side_angstrom": 10.573, "positions_angstrom": {"Al": [[4.032, 3.787, 8.492], [2.368, 8.355, 8.182], [1.658, 7.235, 5.129], [4.24, 0.409, 8.373], [0.177, 2.324, 9.585], [0.043, 4.98, 8.016], [6.21, 3.353, 4.53], [4.035, 4.694, 1.074], [10.541, 2.123, 1.698], [1.988, 9.134, 2.453], [9.938, 5.102, 4.988], [7.981, 6.451, 8.804], [10.067, 8.212, 8.054], [9.722, 4.997, 0.316], [3.638, 2.245, 5.752], [4.061, 7.859, 0.352], [9.313, 9.214, 2.208], [8.684, 3.569, 3.097], [6.449, 5.865, 0.543], [6.333, 8.338, 5.537], [0.867, 7.829, 0.383], [2.88, 5.449, 6.805], [8.985, 2.826, 6.235]], "Ge": [[3.15, 2.262, 0.063], [8.17, 0.69, 0.046], [8.856, 0.761, 4.241], [7.2, 9.733, 8.182], [1.051, 2.3, 4.419], [1.185, 0.326, 7.123], [5.966, 2.564, 1.456], [5.741, 0.44, 5.3]], "O": [[3.855, 7.879, 9.101], [1.892, 8.428, 3.969], [0.899, 8.306, 9.215], [5.792, 3.502, 8.697], [7.914, 2.715, 7.607], [2.7, 5.68, 5.001], [0.21, 6.299, 0.527], [10.174, 3.978, 9.438], [0.376, 9.149, 1.556], [5.587, 7.611, 6.931], [4.645, 0.914, 6.705], [4.989, 1.914, 4.563], [10.03, 4.192, 6.556], [6.889, 3.15, 2.845], [8.306, 0.298, 8.904], [7.337, 1.202, 4.986], [5.387, 9.473, 4.589], [0.062, 3.751, 4.035], [2.677, 3.14, 4.398], [9.989, 1.529, 5.445], [9.235, 9.74, 3.867], [8.191, 9.894, 1.072], [6.041, 3.669, 6.277], [7.429, 5.167, 7.695], [4.102, 2.734, 1.522], [7.009, 1.966, 0.161], [2.921, 4.989, 2.401], [0.189, 9.461, 6.97], [1.697, 5.185, 8.003], [8.737, 5.453, 3.569], [8.265, 8.297, 8.451], [8.84, 7.589, 2.471], [5.804, 4.238, 0.774], [2.449, 7.4, 6.744], [3.31, 4.059, 10.127], [1.97, 1.248, 5.754], [9.709, 6.474, 8.201], [3.407, 3.619, 6.824], [7.101, 9.731, 6.436], [7.312, 7.283, 4.516], [6.776, 6.306, 2.26], [1.021, 1.403, 2.935], [0.507, 1.578, 8.088], [3.802, 0.475, 0.179], [0.075, 6.598, 5.349], [1.402, 2.256, 0.34], [9.675, 3.756, 1.569], [5.61, 0.756, 2.011], [3.591, 1.984, 8.896], [9.054, 1.769, 2.813], [5.05, 9.112, 1.051], [9.777, 1.423, 0.197], [3.324, 10.305, 2.478], [2.65, 10.124, 7.951], [2.494, 8.12, 1.007], [4.918, 4.507, 4.089], [6.252, 6.827, 9.384], [4.305, 5.588, 7.945], [8.153, 3.557, 4.863], [5.623, 10.012, 8.85], [4.669, 6.321, 0.702], [8.138, 5.706, 10.45]], "P": [[4.472, 10.457, 1.492], [7.873, 6.71, 3.207], [6.785, 3.779, 7.588]], "Si": [[5.049, 6.972, 8.286], [3.342, 4.622, 3.891]]}}, "run_times": ["melt and quench on the learned potential PET-MAD-S 1.6 (with VASP's single points, to correct its pressure), 6 runs (98 to 103 atoms): 6,752 to 8,103 s each on 4 vCPUs (AMD EPYC).", "r²SCAN+rVV10 relaxation in VASP, 6 runs (98 to 103 atoms): 412 to 1,171 s each on 16 vCPUs (AMD EPYC, Intel Xeon).", "r²SCAN response to a field in VASP, 4 runs (98 to 103 atoms): 1,209 to 1,532 s each on 16 vCPUs (AMD EPYC, Intel Xeon).", "r²SCAN+rVV10 force constants in VASP, 4 runs (98 to 103 atoms): 884 to 2,025 s each on 16 vCPUs (AMD EPYC, Intel Xeon).", "r²SCAN+rVV10 elastic constants in VASP, 6 runs (98 to 103 atoms): 1,394 to 1,839 s each on 16 vCPUs (AMD EPYC, Intel Xeon).", "HSE06 levels in VASP, 4 runs (98 to 103 atoms): 186 to 255 s each on 16 vCPUs (AMD EPYC).", "r²SCAN optical spectrum in VASP, 4 runs (98 to 103 atoms): 450 to 914 s each on 16 vCPUs (AMD EPYC, Intel Xeon)."]}